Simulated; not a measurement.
{"material": "Im-3m Ta(100) on Pm-3m LuMg(100)", "family": "joints between two conductors", "design": {"substrate": "LuMg", "film": "Ta", "fit": 1}, "method": "One abrupt interface between two stoichiometric slabs in vacuum, at 0 K, with the film strained to the substrate. Indices are on the axes of each space group's standard setting. Each crystal was relaxed beforehand in r²SCAN+rVV10 in VASP. The learned potential PET-MAD ranked its faces and endings, and with D3 chose the arrangement, and but for magnetic metals and some other magnets set the film's thinning and inner displacements and each slab's far face, which DFT holds as they are. r²SCAN+rVV10 in our DFT code (PAW, 480 eV, dipole correction) relaxed up to 6 Å on each side of the interface, and the same atoms of each slab alone, for up to three pairs of endings. The values are those of the pair with the highest work of separation less the cost of its two cuts, which is the potential's less what the bare slabs gain in DFT.", "check_against_measurements": {"summary": "The works were compared with published values for 30 pairs. The 6 pairs of solid elements, whose values rest on estimated surface energies, were 0.27 J/m² off (root mean square), but the 24 of a metal on a carbide, nitride or boride, mostly measured as liquid drops and then raised by 28% (the median by which the solid metals' calculated surface energies exceed their liquids' measured surface tensions), were 1.3 J/m² too high on average, and their differences hardly beat predicting none (1.15 against 1.26 J/m²). The work functions of 41 faces, nearly all of elements, were 0.31 eV off, and 0.11 eV too low on average. Works between other compounds, and the distance, are unchecked. About a fifth of the library was added after this comparison: most of its magnets, ordered alloys and semimetals, every crystal of over 24 atoms, and those with Pr, Nd or a noble gas.", "properties": {"work of separation": {"bar": "missed, with an error in a change of 1.18 J/m², against a bar of 0.45 and 1.44 for predicting no change", "least_change_taken_as_resolved": "1.45 J/m²"}, "contact potential": {"bar": "missed, with an error in a change of 0.41 eV, against a bar of 0.30 and 0.82 for predicting no change", "least_change_taken_as_resolved": "0.45 eV"}}}, "known_limit": "Where our DFT code holds a lanthanide's 4f shell in the core, it uses pslibrary's PAW files with an added f projector. That projector was set by agreement with VASP, so a repeat in VASP isn't wholly independent.", "warnings": ["The 4f electrons of Lu are held in the core, as for a trivalent atom, by pslibrary's PAW files with an added f projector that was set by agreement with VASP.", "Nothing tests how far the two crystals would react in time, or whether this interface could be grown. Other faces, endings or oxygen contents can give very different values."], "substrate": {"formula": "LuMg", "space_group": "Pm-3m", "lattice_lengths_A": [3.71, 3.71, 3.71], "face": "(100)", "cells_in_the_ending": 1, "outer_planes_before_relaxing": "Lu, Mg at 1.9 Å", "on_the_relaxed_bare_face": "each element's outermost atom lies at a depth of 0.0 Å for Lu and 1.8 Å for Mg", "bare_work_function_eV": 3.24}, "film": {"formula": "Ta", "space_group": "Im-3m", "lattice_lengths_A": [3.294, 3.294, 3.294], "face": "(100)", "cells_in_the_ending": 1, "outer_planes_before_relaxing": "Ta, Ta at 1.6 Å", "note": "The lattice lengths are the unstrained crystal's, and the bare levels the strained film's.", "bare_work_function_eV": 3.89}, "fit": "5 cells of Ta(100) on 4 of LuMg(100), with [012] along [010], in 55.0 Å² and 67 atoms; the film is strained by +0.7% and +0.7% in the plane and −0.9% along its normal", "values": {"work_of_separation_J_per_m2": 2.84, "shortest_distance_across_A": 2.94, "contact_potential_eV": 0.65}, "standard_errors": {}, "definitions": {"work_of_separation_J_per_m2": "The energy to part the interface into two relaxed slabs, with the film still strained.", "shortest_distance_across_A": "The shortest distance between an atom of the substrate and one of the film.", "contact_potential_eV": "The film's work function less the substrate's, on the bare faces that join."}, "search": ["the learned potential PET-MAD, with D3's dispersion, relaxed 32 placings of 2 pairs of endings, and has a work of separation of 3.14 J/m² for this one", "LuMg ends, before relaxing and in one cell of its face, in Lu, Mg at 1.9 Å"], "other_endings": ["in the same DFT with LuMg ending in Mg, Lu at 1.9 Å, which ranks 0.55 J/m² behind: contact potential +0.34 eV and work of separation 2.29 J/m², with a bare work function of 3.55 eV for LuMg and Ta–Mg nearest across (its joined cell's furthest atom, of Mg, moved 1.18 Å)"], "bonding": "shortest distance across 2.94 Å (Ta–Lu, the film's atom first); contacts within 1.17 times their covalent radii and 0.7 Å of both atoms' shortest: Ta–Lu 36.3 per nm² at 2.94–3.62 Å", "structure": {"cell_A": [[7.419, 0.0, 0.0], [0.0, 7.419, 0.0], [0.0, 0.0, 38.4]], "symbols": "Mg Lu Mg Lu Mg Lu Mg Lu Mg Lu Mg Lu Mg Lu Mg Lu Mg Lu Mg Lu Mg Lu Mg Lu Mg Lu Mg Lu Mg Lu Mg Lu Ta Ta Ta Ta Ta Ta Ta Ta Ta Ta Ta Ta Ta Ta Ta Ta Ta Ta Ta Ta Ta Ta Ta Ta Ta Ta Ta Ta Ta Ta Ta Ta Ta Ta Ta", "substrate_atoms": 32, "positions_from_the_learned_potential_A": [[1.86, 1.85, 6.82], [0.0, 7.42, 8.72], [1.86, 1.85, 10.57], [0.0, 0.0, 12.39], [1.85, 1.85, 14.24], [7.4, 0.03, 16.07], [1.88, 1.86, 17.68], [7.08, 6.7, 19.97], [1.86, 5.56, 6.82], [0.0, 3.71, 8.72], [1.86, 5.56, 10.57], [0.0, 3.71, 12.39], [1.85, 5.56, 14.24], [7.39, 3.69, 16.07], [1.85, 5.56, 17.87], [0.67, 3.37, 19.94], [5.56, 1.85, 6.82], [3.71, 7.42, 8.72], [5.57, 1.85, 10.57], [3.71, 0.0, 12.39], [5.56, 1.85, 14.24], [3.72, 0.02, 16.05], [5.55, 1.84, 18.2], [3.0, 0.3, 19.97], [5.56, 5.56, 6.82], [3.71, 3.71, 8.72], [5.57, 5.56, 10.57], [3.71, 3.71, 12.39], [5.56, 5.56, 14.24], [3.72, 3.69, 16.05], [5.55, 5.57, 17.67], [4.02, 4.38, 19.96], [4.79, 7.03, 31.58], [4.05, 4.8, 30.16], [4.8, 7.03, 28.5], [4.05, 4.8, 26.84], [4.81, 7.03, 25.21], [4.02, 4.75, 23.57], [4.84, 6.84, 22.06], [6.28, 4.06, 31.58], [5.54, 1.83, 30.16], [6.28, 4.06, 28.5], [5.54, 1.83, 26.84], [6.27, 4.05, 25.21], [5.53, 1.83, 23.52], [6.25, 4.23, 22.06], [1.82, 5.54, 31.58], [1.08, 3.32, 30.16], [1.83, 5.54, 28.5], [1.09, 3.32, 26.84], [1.83, 5.54, 25.24], [1.04, 3.36, 23.58], [1.83, 5.53, 21.91], [3.31, 2.58, 31.58], [2.57, 0.35, 30.16], [3.31, 2.58, 28.5], [2.57, 0.35, 26.84], [3.32, 2.56, 25.21], [2.61, 0.31, 23.57], [3.13, 2.54, 22.06], [0.34, 1.09, 31.58], [7.02, 6.29, 30.16], [0.35, 1.09, 28.5], [7.02, 6.29, 26.84], [0.34, 1.11, 25.21], [7.06, 6.33, 23.57], [0.5, 1.15, 22.07]], "relaxed_positions_A": [[1.86, 1.85, 6.82], [0.0, 7.42, 8.72], [1.86, 1.85, 10.57], [0.0, 0.0, 12.39], [1.85, 1.85, 14.24], [7.42, 0.03, 16.07], [1.86, 1.85, 17.74], [7.11, 6.71, 20.01], [1.86, 5.56, 6.82], [0.0, 3.71, 8.72], [1.86, 5.56, 10.57], [0.0, 3.71, 12.39], [1.85, 5.56, 14.24], [7.38, 3.71, 16.07], [1.85, 5.56, 17.89], [0.67, 3.41, 20.0], [5.56, 1.85, 6.82], [3.71, 7.42, 8.72], [5.57, 1.85, 10.57], [3.71, 0.0, 12.39], [5.56, 1.85, 14.24], [3.74, -0.0, 16.07], [5.56, 1.84, 18.18], [3.01, 0.28, 20.01], [5.56, 5.56, 6.82], [3.71, 3.71, 8.72], [5.57, 5.56, 10.57], [3.71, 3.71, 12.39], [5.56, 5.56, 14.24], [3.71, 3.68, 16.07], [5.56, 5.56, 17.74], [3.99, 4.38, 20.0], [4.8, 7.03, 31.64], [4.06, 4.81, 30.22], [4.8, 7.03, 28.56], [4.06, 4.81, 26.9], [4.81, 7.05, 25.22], [4.02, 4.75, 23.6], [4.84, 6.82, 22.13], [6.28, 4.07, 31.64], [5.54, 1.84, 30.22], [6.29, 4.07, 28.56], [5.54, 1.84, 26.9], [6.27, 4.05, 25.22], [5.54, 1.84, 23.5], [6.25, 4.27, 22.12], [1.83, 5.55, 31.64], [1.09, 3.32, 30.22], [1.83, 5.55, 28.56], [1.09, 3.32, 26.9], [1.83, 5.55, 25.24], [1.03, 3.36, 23.6], [1.84, 5.54, 21.99], [3.31, 2.58, 31.64], [2.57, 0.36, 30.22], [3.32, 2.58, 28.56], [2.58, 0.36, 26.9], [3.34, 2.57, 25.22], [2.63, 0.32, 23.6], [3.1, 2.55, 22.12], [0.34, 1.1, 31.64], [7.02, 6.29, 30.22], [0.35, 1.1, 28.56], [7.03, 6.29, 26.9], [0.33, 1.11, 25.22], [7.07, 6.35, 23.6], [0.55, 1.15, 22.13]], "largest_force_eV_per_A": 0.041}, "run_times": ["structure search with the learned potential PET-MAD and D3 (67 atoms): 115 s on 16 vCPUs (AMD EPYC).", "r²SCAN+rVV10 relaxation of a slab in our DFT code, 4 runs (32 to 67 atoms): 77 to 1,128 s each on 16 vCPUs (AMD EPYC, Intel Xeon).", "r²SCAN+rVV10 single point of a slab in our DFT code, 4 runs (32 to 67 atoms): 58 to 514 s each on 16 vCPUs (Intel Xeon).", "r²SCAN+rVV10 relaxation of a slab in our DFT code (35 atoms): 19 s on 16 vCPUs (AMD EPYC).", "r²SCAN+rVV10 single point of a slab in our DFT code (35 atoms): 49 s on 16 vCPUs (Intel Xeon)."]}